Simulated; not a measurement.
{"formula": "Y5RuRh4", "space_group": "P4/mmm", "property": "plasma frequency and Fermi velocity", "method": {"name": "r²SCAN", "program": "The DFT code and BoltzTraP2 26.3.1", "known_error": "In our tests on 28 metals, its plasma frequencies missed the measured ones by 13% in the median and were mostly too high, most of all in the magnets Fe and FeSn, at 1.7 and 2.6 times the measured."}, "notes": ["BoltzTraP2 interpolated the bands from 4536 irreducible k-points. The sums over the Fermi surface are at 300 K, without spin–orbit coupling. The plasma frequency is Drude's, unscreened. All electrons are taken to have one mean free path λ, which isn't calculated. Correlations that make electrons heavier are left out."], "values": {"plasma_frequency_eV": 4.17, "rms_fermi_velocity_1e5_m_per_s": 6.01, "resistivity_times_mean_free_path_1e-16_ohm_m2": 18.6, "lowest_plasma_frequency_eV": 3.97, "highest_plasma_frequency_eV": 4.55, "resistivity_times_mean_free_path_along_best_axis_1e-16_ohm_m2": 18.4, "resistivity_times_mean_free_path_along_worst_axis_1e-16_ohm_m2": 18.7}, "structure": {"cell": {"a": 3.415, "c": 17.021}, "sites": [["Y", "1a", 0, 0, 0], ["Y", "2g", 0, 0, 0.201], ["Y", "2g", 0, 0, 0.4022], ["Ru", "1d", 0.5, 0.5, 0.5], ["Rh", "2h", 0.5, 0.5, 0.1], ["Rh", "2h", 0.5, 0.5, 0.2986]], "relaxed_in": "r²SCAN", "starting_structure": "a calculated one from the Alexandria database"}, "ground_state": {"method": "r²SCAN", "program": "dft", "energy_above_hull_meV_per_atom": 4, "magnetic_order": "none"}, "notes_on_the_results": {"notes": ["The plasma frequency is 3.97 eV in the ab plane and 4.55 along c, with a root mean square of 4.17. On their own k-mesh, these sums have 0.37 states per eV and atom at the Fermi level.", "The resistivity times λ is 18.7 × 10⁻¹⁶ Ω m² in the ab plane and 18.4 along c, with a harmonic mean of 18.6."]}, "run_times": {"this_property": ["r²SCAN single point with band energies (10 atoms, 256 k-points, bands at 56 k-points): 20 s on 4 vCPUs (AMD EPYC).", "r²SCAN single point with band energies, 14 runs (10 atoms, 256 k-points): from 8 s (bands at 126 k-points) to 34 s (bands at 1,134 k-points) on 16 vCPUs (AMD EPYC), summing to 4.9 min.", "BoltzTraP2, band interpolation and Boltzmann transport, 5 runs (10 atoms, 10 bands): from 9 s (275 irreducible k-points) to 31 s (1,740 irreducible k-points) on 4 vCPUs, summing to 76 s.", "BoltzTraP2, band interpolation and Boltzmann transport (10 atoms, 10 bands, 4,536 irreducible k-points): 96 s on 32 vCPUs (Intel Xeon).", "Together these used 2.3 vCPU-hours."]}}